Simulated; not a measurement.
{"formula": "C6H16CaN14O10", "space_group": "P-1", "property": "Bader charges", "method": {"name": "r²SCAN+rVV10, with Bader's analysis of the density", "program": "our DFT code", "known_error": "In our tests on over 100 crystals, our DFT code's and VASP's mean charges of an element differed by 0.01 e in the median, and by about 0.3 e at most, in perchlorates, where our DFT code's match a calculation with all the electrons."}, "notes": ["Sites are numbered by element in the order of the structure's list, and are given only where an element's atoms differ by 0.05 e or more.", "A Bader charge is not an oxidation state: in a salt it's usually smaller, and in an alloy it also counts how the atoms share the space.", "Our own script averages the atoms' charges, and gives any maximum of the density on a bond between two like atoms of a non-metal or metalloid to those atoms."], "caution": "The crystal's structure or ground state is in some doubt; see the notes after the results.", "values": {"mean_charges_e": {"Ca": 1.68, "C": 1.33, "O": -1.25, "N": -0.52, "H": 0.63}, "charges_of_unlike_sites_e": {"C1": 1.2, "C2": 1.09, "C3": 1.68, "O1": -1.3, "O2": -1.12, "O3": -1.24, "O4": -1.3, "O5": -1.29, "N1": -0.71, "N2": -0.69, "N3": -0.16, "N4": -0.69, "N5": -0.16, "N6": -0.68, "N7": -0.52}, "mean_basin_volumes_Å3": {"Ca": 12.1, "C": 6.2, "O": 18.9, "N": 14.0, "H": 1.9}}, "structure": {"cell": {"a": 5.561, "b": 9.204, "c": 10.007, "alpha": 102.26, "beta": 97.89, "gamma": 104.74}, "sites": [["Ca", "1a", 0, 0, 0], ["C", "2i", 0.0198, 0.3455, 0.6702], ["C", "2i", 0.2688, 0.3887, 0.7539], ["C", "2i", 0.3267, 0.8084, 0.4503], ["O", "2i", 0.0525, 0.7608, 0.0065], ["O", "2i", 0.1104, 0.8063, 0.3683], ["O", "2i", 0.1172, 0.2684, 0.3935], ["O", "2i", 0.186, 0.9762, 0.7994], ["O", "2i", 0.411, 0.1356, 0.1302], ["N", "2i", 0.1073, 0.5693, 0.3803], ["N", "2i", 0.3302, 0.6689, 0.4592], ["N", "2i", 0.3666, 0.4876, 0.1275], ["N", "2i", 0.3735, 0.282, 0.7879], ["N", "2i", 0.3986, 0.637, 0.1378], ["N", "2i", 0.4277, 0.5327, 0.8051], ["N", "2i", 0.48, 0.0613, 0.487], ["H", "2i", 0.0918, 0.3321, 0.0409], ["H", "2i", 0.0674, 0.8946, 0.7196], ["H", "2i", 0.0986, 0.3667, 0.3774], ["H", "2i", 0.1835, 0.722, 0.0507], ["H", "2i", 0.2384, 0.0759, 0.7745], ["H", "2i", 0.2984, 0.2847, 0.4176], ["H", "2i", 0.4888, 0.2483, 0.1595], ["H", "2i", 0.4509, 0.9088, 0.8462]], "relaxed_in": "r²SCAN+rVV10", "starting_structure": "a measured one from the Crystallography Open Database"}, "ground_state": {"method": "r²SCAN+rVV10", "program": "our DFT code", "energy_above_hull_meV_per_atom": 262, "magnetic_order": "none"}, "notes_on_the_results": {"notes": ["The basins leave out 2% of the cell, where the density is under 0.001 electrons per bohr³.", "The remaining notes are on the crystal's structure and ground state.", "In our tests on crystals of molecules, so narrow a gap in r²SCAN+rVV10 was typically 25 to 40% narrower than HSE06's, which may itself be too narrow."]}, "run_times": {"this_property": ["Our DFT code, r²SCAN+rVV10 single point with Bader charges (47 atoms, 96 k-points): 34 s on 16 vCPUs (AMD EPYC)."]}}